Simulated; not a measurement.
{"formula": "Ni2NbGa", "space_group": "Fm-3m", "property": "relaxed structure and ground state", "method": {"name": "vdW-DF-cx", "program": "VASP 6.6.1", "in_general": "The crystal is relaxed with density functional theory in VASP, a plane-wave PAW code, using vdW-DF-cx, a nonlocal van der Waals functional, with spin. DFT starts from a learned potential's guess (PET-MAD or PET-OMat) where that lies near the starting structure, and from the starting structure too where the guess goes far. A few collinear magnetic orders are tried wherever a moment survives, and the relaxation keeps the starting symmetry unless such an order lowers it. All this is at 0 K, for perfectly ordered crystals, without zero-point energy, spin–orbit coupling or a Hubbard U. VASP gives the energies, forces and stresses, and our own optimiser moves the atoms and the cell, with the stress corrected for the finite cutoff."}, "structure": {"cell": {"a": 5.924}, "sites": [["Ni", "8c", 0.25, 0.25, 0.25], ["Nb", "4a", 0, 0, 0], ["Ga", "4b", 0.5, 0.5, 0.5]], "relaxed_in": "vdW-DF-cx", "starting_structure": "a calculated one from the Materials Project", "before_relaxation": {"space_group": "Fm-3m", "cell": {"a": 5.947}, "sites": [["Ni", "8c", 0.25, 0.25, 0.25], ["Nb", "4a", 0, 0, 0], ["Ga", "4b", 0.5, 0.5, 0.5]]}}, "values": {"volume_Å3_per_atom": 13.0, "density_g_per_cm3": 8.94, "formation_energy_eV_per_atom": -0.368, "band_gap_eV": 0.0, "magnetic_order": "none"}, "notes_on_the_results": {"notes": ["Relaxed Ni₂NbGa: space group Fm-3m, 4 atoms in the primitive cell, 13.00 Å³ per atom, 8.94 g/cm³", "Neighbours: Ni has 4 Nb at 2.57 Å, 4 Ga at 2.57 Å and 6 Ni at 2.96 Å. Nb has 8 Ni at 2.57 Å and 6 Ga at 2.96 Å. Ga has 8 Ni at 2.57 Å and 6 Nb at 2.96 Å.", "Formation energy: −0.368 eV per atom, from ferromagnetic fcc Ni (space group Fm-3m), bcc Nb (space group Im-3m) and α-Ga (space group Cmce).", "Magnetism: no moments. No lower state came from starting with parallel spins.", "Band gap (vdW-DF-cx): none, so it is a metal. The density of states at the Fermi level, averaged over about 0.1 eV, is 0.55 per eV per atom."]}, "run_times": {"this_calculation": ["VASP, vdW-DF-cx single point, 4 runs (4 atoms, light settings): from 26 s (432 k-points) to 77 s (432 k-points, spin-polarised) on 16 vCPUs, summing to 3.3 min.", "The learned potential PET-OMat, finite-difference Hessian to precondition DFT's relaxation, 2 runs (4 atoms): 12 to 14 s each on 4 vCPUs (AMD EPYC).", "VASP, vdW-DF-cx relaxation, 2 runs (4 atoms): 3.2 min (13×13×13 k-mesh, 3 steps) and 6.8 min (7×7×7 k-mesh, 4 steps) on 16 vCPUs (AMD EPYC).", "VASP, vdW-DF-cx single point with band energies (4 atoms, 1,024 k-points, bands at 83 k-points): 66 s on 16 vCPUs (AMD EPYC).", "Together these used 3.9 vCPU-hours."]}}